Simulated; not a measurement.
{"formula": "Cs3SrMn2F9", "space_group": "P-3m1", "property": "magnetic ground state among collinear orders", "method": {"name": "r²SCAN+U (U = 1.7 eV on Mn)", "program": "dft", "known_error": "On oxides and halides with a U in our tests, it told rightly whether a magnet has a net moment or is an antiferromagnet in 158 of 184, missed measured ordered moments by 0.3 μB on average, and gave an order to 10 of 11 that really have none. Its competing phases and elements may have used any of our builds. Put on one zero, their energies agreed within 0.13 meV per atom in nine of ten, but about one magnetic run in fifty ended in another state."}, "notes": ["The moments are spins alone, and a site's is that within a sphere whose radius is about 0.4 of its atom's shortest bond.", "In our tests on five chlorides and bromides, the gap in r²SCAN with a U was up to 1.5 eV too narrow. We have tested no fluoride, whose gap may be several eV too narrow."], "caution": "Some of these results are doubtful; see the notes after them.", "structure": {"cell": {"a": 6.304, "c": 7.748}, "sites": [["Cs", "1a", 0, 0, 0], ["Cs", "2d", "1/3", "2/3", 0.3277], ["Sr", "1b", 0, 0, 0.5], ["Mn", "2d", "1/3", "2/3", 0.845], ["F", "3e", 0.5, 0, 0], ["F", "6i", 0.1769, 0.8231, 0.6823]], "relaxed_in": "r²SCAN+U (U = 1.7 eV on Mn)", "starting_structure": "a calculated one from the Alexandria database"}, "values": {"magnetic_order": "antiferromagnetic", "kind_of_order_is_decided_in_this_method": true, "net_moment_μB_per_formula_unit": 0.0, "site_moments_μB": {"Mn": [4.27, -4.27]}, "list_of_orders": [{"order": "the ground state's order (spins opposed in all of the Mn–Mn pairs at 4.36 Å and all at 6.47 Å)", "energy_meV_per_magnetic_atom": -9.3}, {"order": "spins opposed in all of the Mn–Mn pairs at 4.36 Å and none at 6.47 Å", "energy_meV_per_magnetic_atom": -9.2}, {"order": "spins opposed in 2/3 of the Mn–Mn pairs at 4.36 Å and 1/3 at 6.47 Å", "energy_meV_per_magnetic_atom": -6.3}, {"order": "spins opposed in 2/3 of the Mn–Mn pairs at 4.36 Å and 2/3 at 6.47 Å", "energy_meV_per_magnetic_atom": -6.2}, {"order": "parallel spins", "energy_meV_per_magnetic_atom": 0}]}, "ground_state": {"method": "r²SCAN+U", "program": "dft", "energy_above_hull_meV_per_atom": 11}, "notes_on_the_results": {"notes": ["By their coarse meshes of k-points, the list's energies can be several meV off.", "Spins are opposed in all of the Mn–Mn pairs at 4.36 Å and in none at 6.30 Å. The spins form alternating (001) layers, 2.4 to 5.3 Å apart. The pairs that F bridges at over 140° are Mn–F–Mn at 4.36 Å (180°), all opposed.", "This is the lowest state found from eight collinear starts. The list's distances and energies, per Mn, are from rougher runs with fewer k-points, on the structure relaxed from parallel spins. With the full k-points, and relaxed only where that promised a gain, this state lies 9.3 meV per Mn below parallel spins. Relaxing this order promised next to no gain, so its structure is the one to which the parallel start relaxed. In rougher runs, whose k-points may differ, another magnetic order lies only 3.0 meV per Mn above the one that is given, and has a gap in r²SCAN+U that is about 0.3 eV narrower. The list leaves out further states, from −3.2 up."]}}